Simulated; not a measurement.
{"formula": "C11H18BNO5", "space_group": "P2_1", "property": "band gap", "method": {"name": "HSE06, without phonons or spin–orbit coupling, but for the values that name the coupling", "program": "dft", "known_error": "In our tests on crystals of molecules or rare-gas atoms, HSE06's gap was 2 to 4.6 eV narrower than our G₀W₀'s and 3.8 narrower than one measured band gap, though 0.3 above one edge of absorption."}, "notes": ["HSE06's band edges were sought on its k-mesh, at points where the ground state's bands lie at or near their edges, and where its own levels pointed to a narrower gap. So a place that symmetry doesn't fix is usually taken from those bands, and is only rough.", "Coordinates of k are in the reciprocal axes of the conventional cell."], "structure": {"cell": {"a": 7.394, "b": 5.794, "c": 14.564, "beta": 103.79}, "sites": [["C", "2a", 0.0076, 0, 0.3676], ["C", "2a", -0.0073, 0.4495, 0.7366], ["C", "2a", 0.0719, 0.1755, 0.2273], ["C", "2a", 0.0864, 0.7976, 0.4308], ["C", "2a", 0.1802, 0.4385, 0.0091], ["C", "2a", 0.215, 0.2636, 0.3127], ["C", "2a", 0.2376, 0.2226, 0.985], ["C", "2a", 0.2763, 0.5465, 0.0916], ["C", "2a", 0.3908, 0.1153, 0.0435], ["C", "2a", 0.4331, 0.4437, 0.1507], ["C", "2a", 0.4875, 0.2262, 0.1251], ["H", "2a", 0.0441, 0.797, 0.7925], ["H", "2a", 0.0527, 0.3516, 0.4065], ["H", "2a", 0.1077, 0.8131, 0.2597], ["H", "2a", 0.0602, 0.5223, 0.9642], ["H", "2a", 0.1341, 0.1505, 0.1674], ["H", "2a", 0.1313, 0.5423, 0.6242], ["H", "2a", 0.13, 0.3938, 0.7761], ["H", "2a", 0.1626, 0.1367, 0.9209], ["H", "2a", 0.2277, 0.1853, 0.4555], ["H", "2a", 0.2441, 0.4479, 0.3129], ["H", "2a", 0.2221, 0.0456, 0.6542], ["H", "2a", 0.2311, 0.7148, 0.1103], ["H", "2a", 0.3453, 0.1675, 0.3232], ["H", "2a", 0.3487, 0.5481, 0.5247], ["H", "2a", 0.4353, -0.0528, 0.0251], ["H", "2a", 0.3929, 0.6422, 0.8295], ["H", "2a", 0.4616, 0.3169, 0.6648], ["H", "2a", 0.4732, 0.8911, 0.4657], ["B", "2a", 0.4559, 0.0635, 0.7567], ["O", "2a", 0.0211, 0.1281, 0.5713], ["O", "2a", 0.2524, 0.8064, 0.4778], ["O", "2a", 0.2952, 0.96, 0.7085], ["O", "2a", 0.4019, 0.3954, 0.5459], ["O", "2a", 0.4738, 0.7617, 0.2721], ["N", "2a", 0.1283, 0.2092, 0.3934]], "relaxed_in": "r²SCAN+rVV10", "starting_structure": "a measured one from the Crystallography Open Database"}, "values": {"band_gap_eV": 5.0, "gap_type": "indirect", "valence_top_at": "near k = (0, 0.34, 0.13)", "conduction_bottom_at": "zone-boundary point k = (0.5, 0, 0)", "least_direct_gap_eV": 5.09, "least_direct_gap_at": "zone-boundary point k = (0.5, 0, 0)", "band_gap_with_spin_orbit_eV": 5.0}, "ground_state": {"method": "r²SCAN+rVV10", "program": "dft", "energy_above_hull_meV_per_atom": 129, "band_gap_eV": 4.25, "magnetic_order": "none"}, "notes_on_the_results": {"notes": ["Spin–orbit coupling doesn't change the gap in r²SCAN on this structure, and so is taken not to change HSE06's.", "The remaining notes are on the crystal's structure and ground state.", "Its volume ends 7% smaller than in the measured structure from which it began. The calculation leaves out thermal and zero-point expansion."]}, "run_times": {"this_property": ["HSE06 single point with band energies (72 atoms, 8 k-points, bands at 6 k-points): 1.7 min on 16 vCPUs (Intel Xeon).", "r²SCAN single point, 2 runs (72 atoms): 7 s (18 k-points) and 15 s (64 k-points) on 16 vCPUs (AMD EPYC).", "r²SCAN single point with band energies, 3 runs (72 atoms, 18 k-points): from 32 s (bands at 89 k-points) to 48 s (bands at 42 k-points) on 16 vCPUs, summing to 2.0 min.", "r²SCAN+SOC single point with band energies (72 atoms, 18 k-points, with a search for the band edges over many further k-points): 7.0 min on 16 vCPUs (Intel Xeon).", "Together these used 2.9 vCPU-hours.", "Of these, the runs added for a study of the band edges with spin–orbit coupling (methods run: r²SCAN, r²SCAN+SOC) used 2.5 vCPU-hours.", "A calculation may also rest on runs that weren't added for it."]}}